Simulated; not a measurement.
{"film": "Ni", "face": "Ni(111)", "precursor": "Ni(CO)4", "co_reactants": ["N2H4"], "about": "A calculated cycle of thermal atomic layer deposition (ALD), in growth on one face of the film itself, so it says nothing of nucleation on another material. Its values are calculated, and use a measurement only where they say so. The precursor and the process may never have been tried, and volatility wasn't calculated. * marks an adsorbed species, (g) a gas and (s) a solid. Formulas show which atoms are joined, and no multiple bonds.", "caveat": "In rev-vdW-DF2's tests of this slab with Cl, CO and an adatom, a finer k-mesh than the energies' moved an energy of adsorption by up to 0.01 eV (0.8%), a wider cell (where the site was the same) by 0.007 eV (0.4%), and more held layers by 0.01 eV (0.6%), where the percentages are of those energies' mean size. r²SCAN+rVV10 makes the clean slab a stronger magnet than rev-vdW-DF2 does (0.81 μB an atom against 0.65), and can stand apart on it: counted from CH₄ and H₂, it puts a C atom 0.48 eV higher, against at most 0.13 on the pure metals without spin.", "series": ["Thermal ALD on Ni(111) with N2H4, in which the metal's precursor changes", "Thermal ALD on Ni(111) from Ni(CO)4, in which the co-reactant changes", "Thermal ALD from Ni(CO)4 and N2H4, in which the film or its face changes"], "conditions": "Ni(CO)4 at 10 Pa for 2 s, then N2H4 at 100 Pa for 10 s, each followed by 5 s in vacuum.", "method": {"slab": "The slab was cut from the crystal at rev-vdW-DF2's lattice (a = 3.497 Å), and is 6.1 Å thick, with its lowest 50% of atoms held. It's a magnet in rev-vdW-DF2, with up to 0.7 μB on an atom, and the learned potentials that proposed its structures take no spin.", "dft": "Plane-wave PAW DFT in our DFT code. Each adsorbed fragment and each step was calculated alone on a slab about 11 to 14 Å wide. Learned potentials proposed poses and paths, and rev-vdW-DF2 gave the structures and the adsorbates' harmonic vibrations. r²SCAN+rVV10, optB88-vdW and RPBE are single points on those. optB88-vdW is close kin to rev-vdW-DF2, so their agreement shows little. RPBE has no dispersion, and can leave a molecule unbound on those structures, which acts as a false barrier to its landing, so its kinetics means little for bulky precursors.", "network": "The steps were listed by rule: the loss of each ligand, the scissions of small fragments, chosen transfers of H and of ligands, and the ways to volatile products. A step outside that list may be faster. A metal complex or silane that any of our cycles doses is taken only in the pose in which it lands, even where a step makes it on the face. Some have a form that is lower by 0.2 to about 2 eV, so such a step can be far too slow. No step here joins C* to C2*, which can matter. ", "rates": "Harmonic transition-state theory, on the adsorbates' own modes less a saddle's lowest, with those under 50 cm⁻¹ raised to that, and ideal gases with their full entropy. There's no tunnelling, and equivalent paths count once. Diffusion and a molecule's landing in its adsorbed state are assumed to have no barrier. An atom joins or leaves a solid, with no barrier, as a bare adatom. On a flat face a lone one usually lies well above the solid, so the last ligand may leave more easily at a real step or island. A metal atom can also do so with one of the face's O, as at a kink, and in a further run with one halogen. Either can give etching, which may or may not be real. Where DFT's layers of a compound film's own elements, or of Al or Zn, gather into islands, atoms also pass straight between those and the solids, which can speed etching as well as growth, though a step's values are a lone adatom's. Other atoms first have to leave theirs.", "simulation": "Our own mean-field rate equations, with 15 sites a nm² and nothing fitted to measurements, ran from the clean face for up to 100 cycles. Residues can go on building up for thousands, so even a growth that isn't marked as still changing may later fall, or stop. By-products never return, one with a metal, Si or B but no C or H leaves no faster than its vapour pressure in that functional allows (where it isn't also a reactant, and the calculated solids and 100 Pa of O2 can make it up; RPBE's is often many powers of ten above the others', and can give false etching), and the face keeps its structure. In a cycle, residues stay on top and block the face, and a solid that their chemical potentials favour is only noted. The precursor was also run by itself, on the steps that all its cycles on this face share, and once more with its metal's carbides, nitrides, oxides and phosphides free to grow and one atomic layer of the film within reach. Any carbon of its own can also become graphite, with no barrier, in a third such run, and in no other. In those three its own O, and its N except on a nitride, are crowded as its other fragments are. No other solid has a surface of its own, so the model can miss the growth of an oxide that ends a real window. The cycles ended sooner only where they repeated exactly, or were very slow to integrate. Any others are marked as still changing if their deposit varied by over 5% plus 0.005 atoms a nm² in the last 30, unless they swing. A swing's mean can depend on the time steps. Bare foreign adatoms that are under 1e-20 a site name no solid, unless the face also holds islands of them, or bare carbon chains.", "crowding": "A fragment's binding weakens as in DFT's layers of it, or of one with the same two or more atoms other than H, and steeply beyond the densest, which a small cell can make too sharp for a large ligand. Any other, and NH3, is raised by the layer's spreading pressure times its van der Waals footprint, and if it's volatile by at most its binding. Any attraction in DFT's layers is left out, unless single atoms gather into islands. A gas with a calculated vapour pressure counts as volatile above 1e-4 Pa, a sharp switch that can itself start or stop the growth. Only this cycle's own layers lend their curves, so another cycle on this face may crowd the same fragment differently. A molecule that may lie on top of the layer takes almost no room, so one that evaporates slowly can pile up past a layer. A metal complex's saddle is raised as its reactants are, and any other by the mean of its two sides. There are no hydrogen bonds between unlike species, so NH3 and H2O are hindered too much. In 5678 of our rev-vdW-DF2 calculations of a fragment or a saddle in a layer of another, made after this rule was chosen, the mean rise was 0.52 eV, and 0.80 eV by this rule, whose mean error was 0.50 eV (77% of the rises' mean size). 40% of those layers were of O, CO, Cl or F, and 75% on pure metals. A full layer can jam, since a step's products need their whole size in it, which can give a false lack of growth. Growth can be very sensitive to those sizes: making one residue 7% smaller cut one cycle's a hundredfold, and giving fragments that differ only in H their own sizes, in place of one, moved some onsets by over 200 K, in several functionals alike. The model also assumes that H crowds only H, that bare metal atoms crowd only each other, that a co-reactant's own O, N, halogen, Si, B, Al or Zn species crowd only each other (but for O beside a halide or oxide precursor), and that all the rest crowd each other. In DFT's layers those groups do crowd each other. The assumption stands in for a real layer's defects and for reactions on top of it, so the groups' amounts can add up to more than a real face holds. One further run has a single group."}, "checks_against_measurements": ["This model missed our pass mark against published processes (70% of each outcome right, and temperatures within 50 K, better than guessing their median and 75% in order). So did an earlier version, whose cases guided its changes. It ran at its own doses, on flat faces, and is fitted to no case, but wasn't built blind to any. Growth counted, self-limited or not, at any temperature that the paper tried, unless one foreign solid stayed favoured. The figures are rev-vdW-DF2's. Its new cases are too few for a pass. Of 6 processes that grew the metal, it grew it in 3, but all of those are just old cases with one more dose. In 6 that grew an oxide or a nitride, it grew no metal, but nothing else either. For 7 precursors, its temperatures of decomposition were a mean 219 K from the published ones (42% of the absolute temperature; +162 K with its sign), or 120 K (23%; +40 K) if their carbon can become graphite, against 85 K for guessing their median. Many of the published ones are only upper bounds, and one is disputed. On the old cases, which are no test of the changes, it grew the metal in 19 of the 24 that did (RPBE in 4, and rev-vdW-DF2 in 2 if every adsorbate crowds every other), and wrongly in 3 of the 11 that didn't. It was off by 78 K (16%; +58 K) in 18 lowest reported temperatures of growth, against 47 K for guessing, and by 267 K (50%; +255 K) in 8 of decomposition, or 126 K (24%; +37 K) with graphite, against 86 K. Temperatures outside 50 to 650 °C count as those ends, and without graphite 9 of the 15 precursors didn't decompose below 650 °C. Most of the processes that grew the metal burn the ligands of Ru, Rh or Ir, and none confirms the model's growth from a chloride, or of a silicide or an aluminide.", "The model also missed our pass mark on published processes for Co, Cu, Ni, Pt, W and four nitrides, with no silicide or aluminide among them. They were listed beforehand, but the model was then changed after runs on closely related cycles, and a few weren't calculated. In rev-vdW-DF2 it grew the metal in 13 of 15 that did (7 if every adsorbate crowds every other, and 4 in RPBE), though two of those were only a Cu precursor's own decomposition. The count stayed at 13 until more of nitrogen's steps were added, which made it 14, but that came after these results had been seen, so the gain is no test. It grew the metal in just 2 of 12 more that had been set aside as poorer tests. It grew a conducting nitride in 2 of 10 that did, and only from 450 °C. Of 28 that gave an oxide, another nitride or nothing, it wrongly grew the conductor in 11 (4 with that crowding), and nothing in 14. With O₂ or O₃ as the only co-reactant, all 12 processes of Co, Cu, Ni and W really gave oxides, but it gave the metal in 7. It was off by a mean 122 K (23% of the absolute temperature; +89 K with its sign) in 11 lowest reported temperatures of growth, most of all on the nitrides, against 79 K for guessing their median. In 11 temperatures of decomposition, many only bounds and none on Cu or Ni, it was off by 264 K (51%; +264 K), or 135 K (26%; +84 K) with graphite, against 66 K. Those figures count as 650 °C the 2 that didn't grow below that, and the 7 that didn't decompose (1 with graphite).", "Against the tabulated enthalpies of 26 whole reactions of 12 precursors (halides, carbonyls and RuO₄), for each molecule of precursor, the mean absolute error was 1.57 eV (47% of the mean size) in rev-vdW-DF2, 1.59 (47%) in r²SCAN+rVV10, 1.94 (57%) in optB88-vdW and 1.76 (52%) in RPBE. Every one was too far uphill in every method, so the methods' spread doesn't show this error. VASP repeated three of them in all but RPBE, and was a further 0.05 to 0.36 eV uphill (2% to 13% of the error). In rev-vdW-DF2, 93 differences between them of over 0.3 eV (5.1 on average) were 15% off, and 95% had the right sign. So rev-vdW-DF2 missed our pass mark (0.5 eV and 15%). For 3 that burn two precursors' ligands, the mean absolute error was 5.53 eV (8.9% of the mean size) in rev-vdW-DF2, 4.46 (7.1%) in r²SCAN+rVV10, 5.67 (9.1%) in optB88-vdW and 4.88 (7.8%) in RPBE. So rev-vdW-DF2 missed our pass mark (the same).", "Against 15 barriers of small molecules on Ru, Rh, Ir and NiAl, derived from measurements (three are those of functionals that match molecular beams, one of them RPBE), the mean absolute error was 0.41 eV (46% of the mean size) in rev-vdW-DF2, 0.50 (55%) in r²SCAN+rVV10, 0.35 (39%) in optB88-vdW and 0.16 (18%) in RPBE. On average rev-vdW-DF2 put the 7 from the gas 0.56 eV (77%) too low, the 5 splittings on the surface 0.29 eV (31%) too low and the 3 recombinations 0.28 eV (22%) too high. In rev-vdW-DF2, 29 differences between them of over 0.2 eV (0.87 on average) were 58% off, and 86% had the right sign. So rev-vdW-DF2 missed our pass mark (0.2 eV and 25%, with differences under 50% off and 85% right in sign). RPBE met it. Trends between faces are barely tested. No measured case had a halogen, a precursor or a large ligand, or was on Mo or a silicide.", "Against 9 binding energies of H, O and small molecules on Ru, Rh and Ir, derived from measurements, the mean absolute error was 0.33 eV (29% of the mean size) in rev-vdW-DF2, 0.49 (43%) in r²SCAN+rVV10, 0.33 (29%) in optB88-vdW and 0.29 (25%) in RPBE. In rev-vdW-DF2, all of them were too strong. RPBE's error is mostly that of NH₃ and two alkanes, which it binds too weakly or not at all. In rev-vdW-DF2, 7 differences between them of over 0.2 eV (0.61 on average) were 25% off, and 100% had the right sign. So rev-vdW-DF2 missed our pass mark (0.2 eV and 25%, with differences under 50% off and 85% right in sign). Trends between faces are barely tested. No measured case had a halogen, a precursor or a large ligand, or was on Mo or a compound."], "this_network": {"fragments": 50, "steps": {"with a saddle": 80, "with no saddle on their lowest proposed path": 2}, "layers": 16}, "how_steps_are_given": "Each functional's list is the reaction energy and the barrier (electronic, in eV), and log10 of the rate constant per second at 200, 300 and 400 °C. All are for the bare face, and count from reactants that lie apart, so crowding changes them. A rate is the constant times each reactant's coverage, and a landing's is for one site at its dose's pressure. The bonds and the prefactor are rev-vdW-DF2's, and the prefactor goes with the electronic barrier at 300 °C. The lists of fastest steps rank only scissions, chosen transfers and desorption, and not additions or most other reverse steps, which may be faster.", "cycle": {"simulation": "rev-vdW-DF2's at 75 °C", "outcome": "unlimited growth, with solid Ni3N (which is unstable to its elements at 300 °C, and so stands for an impure film) favoured", "its last cycle's balance for each Ni atom, to two figures, without traces but with side reactions, which an endless supply of gas can make huge": "Ni(CO)4(g) → Ni(s) + 4 CO(g) + 0.05 H2(g)", "route": "One closed route along that cycle's net flows, for one unit of Ni. Others run beside it, so its net reaction needn't be the balance. On balance this route takes up no N2H4.", "net": {"reaction": "Ni(CO)4(g) → Ni(s) + 4 CO(g)", "electronic energy, and free energy at 200, 300 and 400 °C with each gas at 1 bar, in eV": {"rev-vdW-DF2": [2.85, 0.69, 0.28, -0.12], "r²SCAN+rVV10": [2.96, 0.81, 0.4, 0.0], "optB88-vdW": [2.76, 0.6, 0.19, -0.21], "RPBE": [2.65, 0.5, 0.09, -0.31]}, "agreement": "The functionals agree on the sign at 300 °C, where they differ by up to 0.31 eV, or 129% of its mean size.", "by_other_methods": {"about": "Enthalpy at 298 K, partly from measurement. The gases and the solid's free atoms are in each method, in Gaussians, with rev-vdW-DF2's vibrations. The atoms condense by their elements' measured enthalpies of sublimation (CRC Handbook, 2000), and a compound forms from its elements in rev-vdW-DF2. It has no spin–orbit coupling, whose lowering of a heavy atom would put deposition further downhill. No rate or simulation uses it. Against the tabulated enthalpies of 12 reductions of gaseous halides and oxides by H₂, the mean absolute error was 0.46 eV (20% of the mean size) in ωB97M-V, 0.55 (23%) in ωB97M(2) and 0.35 (15%) in CCSD(T). So ωB97M-V missed our pass mark (0.5 eV and 15%). On the 26 reactions by which the slabs' methods were checked, the mean absolute error was 0.72 eV (21% of the mean size) in ωB97M-V, 0.85 (25%) in ωB97M(2) and 0.32 (9.4%) in CCSD(T). On the 3 that burn ligands, the mean absolute error was 1.68 eV (2.7% of the mean size) in ωB97M-V, 1.68 (2.7%) in ωB97M(2) and 0.32 (2.1%) in CCSD(T) (on the 1 that gave a value). No scored case had Rh or Ir. The double hybrid ωB97M(2) can break down on Ni and Co complexes: it gives 4.0 eV for Ni(CO)4 → Ni + 4 CO, over twice CCSD(T)'s 1.9. No scored case had Co.", "enthalpy_at_25_°C_eV": {"CCSD(T)": 1.86, "ωB97M-V": 0.74, "ωB97M(2)": 4.01}}}, "doses": [{"dose": "Ni(CO)4", "sum": "Ni(CO)4(g) → Ni(s) + 4 CO(g)", "steps": [{"step": "Ni(CO)4(g) → Ni(CO)4*", "rev-vdW-DF2": [-2.75, 0.0, 3.8, 3.7, 3.7], "r²SCAN+rVV10": [-3.07, 0.0, 3.8, 3.7, 3.7], "optB88-vdW": [-2.69, 0.0, 3.8, 3.7, 3.7], "RPBE": [-1.13, 0.0, 3.8, 3.7, 3.7]}, {"step": "Ni(CO)4* → Ni(CO)3* + CO*", "note": "Its lowest proposed path had no saddle. Any further barrier is the height of a pose on that path over the lowest one.", "rev-vdW-DF2": [-1.15, 0.0, 13.0, 13.1, 13.1], "r²SCAN+rVV10": [-1.12, 0.0, 13.0, 13.1, 13.1], "optB88-vdW": [-1.01, 0.0, 13.0, 12.9, 12.7], "RPBE": [-0.65, 0.03, 11.1, 11.1, 11.1], "log10_prefactor": 13.1}, {"step": "Ni(CO)3* → Ni(CO)2* + CO*", "note": "Its lowest proposed path had no saddle. Any further barrier is the height of a pose on that path over the lowest one.", "rev-vdW-DF2": [-0.18, 0.0, 13.0, 13.1, 13.1], "r²SCAN+rVV10": [0.09, 0.09, 11.8, 12.0, 12.2], "optB88-vdW": [-0.14, 0.0, 13.0, 13.1, 13.1], "RPBE": [-0.3, 0.0, 13.0, 13.1, 13.1], "log10_prefactor": 13.1}, {"step": "Ni(CO)2* → Ni(CO)* + CO*", "rev-vdW-DF2": [0.11, 0.24, 9.8, 10.3, 10.6], "r²SCAN+rVV10": [0.1, 0.2, 10.2, 10.6, 10.9], "optB88-vdW": [0.04, 0.17, 10.5, 10.8, 11.1], "RPBE": [0.01, 0.18, 10.4, 10.8, 11.0], "bonds_at_the_saddle": "Ni–O 3.23 Å", "log10_prefactor": 12.4}, {"step": "Ni(CO)* → Ni* + CO*", "rev-vdW-DF2": [-0.03, 0.09, 11.7, 11.9, 12.0], "r²SCAN+rVV10": [0.11, 0.16, 11.0, 11.3, 11.5], "optB88-vdW": [-0.06, 0.06, 12.0, 12.1, 12.2], "RPBE": [-0.14, 0.01, 12.6, 12.6, 12.6], "bonds_at_the_saddle": "Ni–C 2.98 Å", "log10_prefactor": 12.7}, {"step": "CO* → CO(g)", "times": "4", "rev-vdW-DF2": [2.01, 2.01, -4.7, -1.1, 1.4], "r²SCAN+rVV10": [2.03, 2.03, -4.9, -1.3, 1.2], "optB88-vdW": [1.93, 1.93, -3.9, -0.4, 2.0], "RPBE": [1.48, 1.48, 1.0, 3.6, 5.4], "log10_prefactor": 16.5}, {"step": "Ni* → Ni(s)", "reaction_energy_eV": {"rev-vdW-DF2": -1.17, "r²SCAN+rVV10": -1.26, "optB88-vdW": -1.11, "RPBE": -1.05}}]}]}, "competing_reactions": {"fastest_steps_of_each_reactant_and_ligand": {"Ni(CO)4*": [{"step": "Ni(CO)4* → Ni(CO)3* + CO*", "values": "as above"}, {"step": "Ni(CO)4* → Ni(CO)4(g)", "rev-vdW-DF2": [2.75, 2.75, -11.8, -6.8, -3.3], "r²SCAN+rVV10": [3.07, 3.07, -15.1, -9.6, -5.7], "optB88-vdW": [2.69, 2.69, -11.1, -6.2, -2.8], "RPBE": [1.13, 1.13, 5.5, 7.5, 8.9], "log10_prefactor": 17.4}], "N2H4*": [{"step": "N2H4* → 2 NH2*", "rev-vdW-DF2": [-1.44, 0.54, 9.0, 9.8, 10.4], "r²SCAN+rVV10": [-1.59, 0.63, 8.0, 9.0, 9.7], "optB88-vdW": [-1.46, 0.48, 9.6, 10.3, 10.9], "RPBE": [-1.36, 0.51, 9.3, 10.1, 10.7], "bonds_at_the_saddle": "N–N 2.11 Å", "log10_prefactor": 14.5}, {"step": "N2H4* → NH2NH* + H*", "rev-vdW-DF2": [-0.51, 0.92, 6.0, 7.3, 8.2], "r²SCAN+rVV10": [-0.64, 1.0, 5.1, 6.6, 7.6], "optB88-vdW": [-0.47, 0.96, 5.5, 6.9, 7.9], "RPBE": [-0.36, 0.99, 5.2, 6.6, 7.7], "bonds_at_the_saddle": "N–H 1.57 Å", "log10_prefactor": 15.4}, {"step": "N2H4* → N2H4(g)", "rev-vdW-DF2": [1.29, 1.29, 4.2, 6.4, 7.9], "r²SCAN+rVV10": [1.46, 1.46, 2.3, 4.8, 6.6], "optB88-vdW": [1.28, 1.28, 4.3, 6.5, 8.0], "RPBE": [0.39, 0.39, 13.0, 13.1, 13.1], "log10_prefactor": 17.7}], "CO*": [{"step": "CO* → CO(g)", "values": "as above"}, {"step": "CO* → C* + O*", "rev-vdW-DF2": [1.17, 2.83, -17.4, -12.2, -8.6], "r²SCAN+rVV10": [1.05, 2.79, -17.0, -11.9, -8.3], "optB88-vdW": [1.19, 2.84, -17.6, -12.3, -8.7], "RPBE": [1.51, 3.11, -20.4, -14.7, -10.7], "bonds_at_the_saddle": "C–O 1.83 Å", "log10_prefactor": 12.7}]}, "the_precursor_alone": {"about": "One dose and purge of the precursor on the clean face at 400 °C, in rev-vdW-DF2's simulation.", "gases_given_off_less_taken_up_per_nm2": {"CO(g)": 620000, "Ni(CO)4(g)": -160000}, "left_on_each_nm2": {}, "one_of_its_routes": "Ni(CO)4(g) → Ni(s) + 4 CO(g)", "steps": [{"step": "Ni(CO)4(g) → Ni(CO)4*", "values": "as above"}, {"step": "Ni(CO)4* → Ni(CO)3* + CO*", "values": "as above"}, {"step": "Ni(CO)3* → Ni(CO)2* + CO*", "values": "as above"}, {"step": "Ni(CO)2* → Ni(CO)* + CO*", "values": "as above"}, {"step": "Ni(CO)* → Ni* + CO*", "values": "as above"}, {"step": "CO* → CO(g)", "times": "4", "values": "as above"}, {"step": "Ni* → Ni(s)", "values": "as above"}]}, "by_thermodynamics": {"about": "Each reactant's most favourable overall reaction by itself or with the film, whatever its rate, among the calculated solids and this network's gases, by rev-vdW-DF2's free energy at 300 °C.", "Ni(CO)4": {"reaction": "Ni(CO)4(g) → Ni(s) + 2 C(s) + 2 CO2(g)", "electronic energy, and free energy at 200, 300 and 400 °C with each gas at 1 bar, in eV": {"rev-vdW-DF2": [-2.22, -2.36, -2.4, -2.44], "r²SCAN+rVV10": [-2.35, -2.49, -2.53, -2.57], "optB88-vdW": [-2.1, -2.24, -2.28, -2.31], "RPBE": [-1.62, -1.76, -1.8, -1.84]}, "agreement": "The functionals agree on the sign at 300 °C, where they differ by up to 0.73 eV, or 32% of its mean size."}, "N2H4": {"reaction": "N2H4(g) → 2 H2(g) + N2(g)", "electronic energy, and free energy at 200, 300 and 400 °C with each gas at 1 bar, in eV": {"rev-vdW-DF2": [-0.21, -1.88, -2.13, -2.38], "r²SCAN+rVV10": [-0.06, -1.73, -1.98, -2.23], "optB88-vdW": [-0.34, -2.0, -2.25, -2.51], "RPBE": [-0.4, -2.07, -2.32, -2.57]}, "agreement": "The functionals agree on the sign at 300 °C, where they differ by up to 0.34 eV, or 16% of its mean size."}}, "decomposition_in_the_gas": {"method": "Single points in Gaussian bases in our DFT code, on PBE0-D3(BJ) structures, for the single steps that a search with the learned potential OrbMol-v2 found likeliest. Saddles have transition-state theory's rates, and bonds that break without one a ceiling, from rejoining at every collision. The rates are for 10 Pa of the vapour in 100 Pa of N2, and are forward ones alone, so less is lost where the products rejoin. Surfaces, chains and routes of several steps aren't counted, and can be far faster. Against 5 measured rates of silanes' and aluminium alkyls' eliminations at high pressure, the rates were off by a mean factor of 18.1 in ωB97M-V, 19.8 in PBE0-D3(BJ) and 86.0 in r²SCAN-D4. As free-energy barriers, in ωB97M-V, 8 differences between them of over 0.2 eV (0.68 on average) were 29% off, and 100% had the right sign. So ωB97M-V missed our pass mark (tenfold, with differences under 50% off and 85% right in sign). No transition metal's rate was checked, nor the slowing at low pressure. These rates aren't in the simulation.", "Ni(CO)4": {"fastest_at_400_°C": "Ni(CO)4 → Ni(CO)3 + CO", "doubts": ["Some of these results are doubtful; see the notes after them."], "log10 of a ceiling on the calculated channels' forward rate per second at 200, 300 and 400 °C": {"ωB97M-V": [4.4, 5.4, 6.0], "PBE0-D3(BJ)": [3.4, 4.7, 5.5], "r²SCAN-D4": [1.8, 3.6, 4.7], "ωB97M(2)": [0.3, 2.5, 3.9], "CCSD(T)": [2.6, 4.2, 5.1]}, "notes_on_the_results": {"doubts": ["ωB97M-V's energy of Ni(CO)4 → Ni(CO)3 + CO is 29 kJ/mol below CCSD(T)'s 131 (both electronic), so the main value is unsure."]}}, "N2H4": {"fastest_at_400_°C": "N2H4 → 2 NH2", "doubts": ["The total lacks N2H4 → NHNH + H2, which has no rate but may be faster."], "log10 of a ceiling on the calculated channels' forward rate per second at 200, 300 and 400 °C": {"ωB97M-V": [-16.7, -11.6, -8.0], "PBE0-D3(BJ)": [-16.1, -11.1, -7.6], "r²SCAN-D4": [-13.5, -9.0, -5.9], "ωB97M(2)": [-16.8, -11.7, -8.1], "CCSD(T)": [-15.6, -10.7, -7.3]}}}}, "simulated_growth": {"about": "Simulated every 25 °C. Growth is the metal's atoms a nm² in the last cycle, and counts from 0.15. It's unlimited, as in chemical vapour deposition, if it's over 30 or if a dose of the precursor by itself still deposits over a quarter as much after 200 to 1,900 s of it, on the shared steps, which lack any traps or routes that this cycle's add. That deposit may then still be changing, by tenfold or more. What one reactant deposits otherwise is named at about that share, and etching is a net loss of the metal. Such rates assume an endless supply of gas. Self-limited growth needn't be saturated, since the cycle may clear the residues that stop a reactant by itself. A window is where growth is self-limited, the metal's share of the deposit is within 9 at.% of the film's, the precursor doesn't go on depositing with its residues, and no foreign solid is named. One is named only if it's favoured at the end of every dose (in unlimited growth, of the precursor's), among the elements and the incomplete set of compounds, nearly all binary, that were calculated. The face also has to hold over one atom a nm² of each of its foreign elements, even if only in whole ligands, so a solid may be favoured within a window too. Of several, the one that gains most for each of its atoms is named, though another may be more stable. All four functionals put every checked deposition from a halide, a carbonyl or RuO4 too far uphill, by about half of its enthalpy's mean size, so a lack of growth, or etching, may be false even where they agree.", "doubt": "With no Hubbard U, rev-vdW-DF2 forms NiO from its elements with a static energy of -1.50 eV, 40% less in size than r²SCAN+rVV10's -2.51, so it may miss an oxide. The precursor's carbon has no sink in the model's main runs, so any that stays shuts the face, and limits the growth by assumption. A lack of deposition by the precursor alone, or a window's upper end, is therefore no sign that it's stable. In the other limit, if its carbon can also become graphite with no barrier, which may be too easy, the precursor alone first goes on depositing at 75 °C in rev-vdW-DF2. Only bare C atoms and chains become graphite, so any other fragments can jam the face, and delay that by over 100 K. Near or below the simulated amounts of N*, DFT's layers rebuild the face or react, so their saturation is unsure, and a real face may go on reacting.", "rev-vdW-DF2": {"outcomes": {"50 °C": "no growth of Ni, with solid Ni3N (which is unstable to its elements at 300 °C, and so stands for an impure film) favoured", "75 to 275 °C": "unlimited growth, with solid Ni3N (which is unstable to its elements at 300 °C, and so stands for an impure film) favoured", "300 to 500 °C": "unlimited growth", "525 to 650 °C": "unlimited growth, with solid C favoured"}, "°C": [100, 150, 200, 250, 300, 350, 400], "Ni in a cycle": [3.4, 130, 2200, 22000, 120000, 160000, 160000], "Ni from the precursor alone, with no sink for its carbon": [3.4, 130, 2200, 22000, 120000, 160000, 160000], "Ni from the precursor alone, if its residues can form solids, and its carbon graphite, with no barrier": [3.4, 130, 2200, 22000, 120000, 160000, 160000], "C left in broken ligands by its first dose": [0, 0, 0, 0, 0, 0, 0], "at_50_°C_where_the_cycles_give_no_growth": {"left_on_each_nm2": {"CO*": 9.5, "NH*": 6.9, "N*": 1.6, "NH2N*": 1.1}, "most_limiting_step": "CO* → CO(g), in the dose and purge of Ni(CO)4. Its barrier on the bare face is 2.01 eV. Made ten times faster both ways, it raises the growth a few cycles later from 0.029 to 0.2, the most of 12 tried that pile up no residue. Over the last 20 of 200 more cycles the mean growth is 0.2 with that haste, and 0.029 without."}}, "r²SCAN+rVV10": {"outcomes": {"50 °C": "no growth of Ni, with solid Ni3N (which is unstable to its elements at 300 °C, and so stands for an impure film) favoured", "75 °C": "unlimited growth, with solid Ni3N (which is unstable to its elements at 300 °C, and so stands for an impure film) favoured", "100 to 125 °C": "unlimited growth, with solid C favoured", "150 to 225 °C": "unlimited growth, with solid Ni3N (which is unstable to its elements at 300 °C, and so stands for an impure film) favoured", "250 to 550 °C": "unlimited growth", "575 to 650 °C": "unlimited growth, with solid C favoured"}, "°C": [100, 150, 200, 250, 300, 350, 400], "Ni in a cycle": [1.3, 44, 870, 9500, 64000, 160000, 160000], "Ni from the precursor alone, with no sink for its carbon": [1.3, 44, 870, 9500, 64000, 160000, 160000], "Ni from the precursor alone, if its residues can form solids, and its carbon graphite, with no barrier": [1.3, 44, 870, 9500, 64000, 160000, 160000], "C left in broken ligands by its first dose": [0, 0, 0, 0, 0, 0, 0], "at_50_°C_where_the_cycles_give_no_growth": {"left_on_each_nm2": {"CO*": 9.5, "NH*": 9.4, "H*": 2.7}, "most_limiting_step": "CO* → CO(g), in the dose and purge of Ni(CO)4. Its barrier on the bare face is 2.03 eV. Made ten times faster both ways, it raises the growth a few cycles later from 0.027 to 0.18, the most of 4 tried that pile up no residue. Over the last 20 of 200 more cycles the mean growth is 0.18 with that haste, and 0.027 without."}}, "optB88-vdW": {"outcomes": {"50 °C": "no growth of Ni, with solid Ni3N (which is unstable to its elements at 300 °C, and so stands for an impure film) favoured", "75 to 300 °C": "unlimited growth, with solid Ni3N (which is unstable to its elements at 300 °C, and so stands for an impure film) favoured", "325 to 525 °C": "unlimited growth", "550 to 625 °C": "unlimited growth, with solid C favoured", "650 °C": "unlimited growth"}, "°C": [100, 150, 200, 250, 300, 350, 400], "Ni in a cycle": [10, 350, 5400, 47000, 160000, 160000, 160000], "Ni from the precursor alone, with no sink for its carbon": [10, 350, 5400, 47000, 160000, 160000, 160000], "Ni from the precursor alone, if its residues can form solids, and its carbon graphite, with no barrier": [10, 350, 5400, 47000, 160000, 160000, 160000], "C left in broken ligands by its first dose": [0, 0, 0, 0, 0, 0, 0], "at_50_°C_where_the_cycles_give_no_growth": {"left_on_each_nm2": {"CO*": 9.5, "NH*": 8.9, "N*": 0.48, "NH2N*": 0.089}, "most_limiting_step": "CO* → CO(g), in the dose and purge of Ni(CO)4. Its barrier on the bare face is 1.93 eV. Made ten times faster both ways, it raises the growth a few cycles later from 0.11 to 0.73, the most of 4 tried that pile up no residue. Over the last 20 of 200 more cycles the mean growth is 0.73 with that haste, and 0.11 without."}}, "RPBE": {"outcomes": {"50 to 650 °C": "unlimited growth"}, "°C": [100, 150, 200, 250, 300, 350, 400], "Ni in a cycle": [740, 12000, 80000, 170000, 170000, 160000, 160000], "Ni from the precursor alone, with no sink for its carbon": [740, 12000, 80000, 170000, 170000, 160000, 160000], "Ni from the precursor alone, if its residues can form solids, and its carbon graphite, with no barrier": [740, 12000, 80000, 170000, 170000, 160000, 160000], "C left in broken ligands by its first dose": [0, 0, 0, 0, 0, 0, 0]}, "rev-vdW-DF2, if every adsorbate crowds every other": {"50 °C": "no growth of Ni", "75 to 225 °C": "unlimited growth, with solid Ni3N (which is unstable to its elements at 300 °C, and so stands for an impure film) favoured", "250 to 525 °C": "unlimited growth", "550 to 650 °C": "unlimited growth, with solid C favoured"}}, "one_simulated_cycle": {"about": "Cycle 100 of rev-vdW-DF2's simulation at 75 °C, on each nm². Only the largest amounts are given.", "doses": [{"dose": "Ni(CO)4", "gases_given_off_less_taken_up": {"CO(g)": 1.5, "Ni(CO)4(g)": -0.38, "H2(g)": 0.0058}, "left_after_its_purge": {"CO*": 9.5, "N*": 9.0, "NH*": 0.49, "H*": 0.13}}, {"dose": "N2H4", "gases_given_off_less_taken_up": {"H2(g)": 0.013, "N2H4(g)": -0.0072, "N2(g)": 0.0051}, "left_after_its_purge": {"CO*": 9.5, "N*": 9.0, "NH*": 0.49, "H*": 0.13}}]}, "simulated_window_up_to_400_°C": {"rev-vdW-DF2": "none", "r²SCAN+rVV10": "none", "optB88-vdW": "none", "RPBE": "none", "agreement": "No functional has one.", "rev-vdW-DF2, if every adsorbate crowds every other": "none"}}